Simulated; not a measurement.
{"title": "A matched pair for the selective deposition of HfO₂: Hf(NMe₂)₄, with EtOH as the inhibitor, on Ru(0001) and on HfO₂", "precursor": "Hf(NMe₂)₄ [tetrakis(dimethylamido)hafnium]", "inhibitor": "EtOH [ethanol]", "co-reactant": "H₂O [water]", "series": ["Selective deposition: Hf(NMe₂)₄ [tetrakis(dimethylamido)hafnium], after EtOH [ethanol], on two surfaces. The first is each member in turn, and the second is amorphous HfO₂ with 6.7 OH per nm²", "Selective deposition: each precursor, after EtOH [ethanol], on two surfaces. The first is bare Ru(0001), and the second is amorphous HfO₂ with 6.7 OH per nm²", "Selective deposition: Hf(NMe₂)₄ [tetrakis(dimethylamido)hafnium], after each inhibitor, on two surfaces. The first is bare Ru(0001), and the second is amorphous HfO₂ with 6.7 OH per nm²"], "method": "Plane-wave PAW DFT, on periodic slabs. Learned potentials quenched any glass and proposed the poses and paths, and r²SCAN+rVV10 refined the lowest, so it gives the structures, bond lengths and charges. The other functionals' energies are single points on those structures, with hybrids only where the slab has a gap. A lower pose or path may exist, and only a few sorts of first reaction were searched. On a layer those were up to three sorts at what is left of the surface, and one attack on the inhibitor.", "known_errors": "Such calculations failed our test of whether they predict a measured selectivity. A kinetic rule, which we fixed beforehand, turned their energies into a call of growth on one surface, on the other, or with no selectivity. It was right for 22 of 50 published cases (44%), where always saying “no selectivity” is right for 25. Of the 25 selective cases it got 6 and had 3 backwards, and it called 9 of the other 25 selective. Where all the functionals agreed it was right for 19 of 38. On 24 further cases it got 11, as does that same guess. This tests the slabs, the energies and that rule together, and says nothing of any one energy's accuracy. The simpler comparisons of rates that are given here weren't tested themselves, and neither they nor the methods' agreement should be read as a forecast of whether or where a film grows. Each surface is one small, ideal patch, which is taken to stay as it is. A rate is that of the most reactive site that was found, however scarce, so a face with few such sites can seem as reactive as one with many. Steps, grain boundaries, dirt, later reactions, the precursor's decomposition in the gas and the growth of nuclei are left out, so a ratio of first steps' rates isn't a film's selectivity. This method's transition states missed our check against measurements: r²SCAN+rVV10 put 18 of 19, mostly of small molecules on silicon and metals, lower against the gas than experiments do, and was off by 0.38 eV on average (76% of their mean size, or 3.7 decades in a rate at 250 °C), and rev-vdW-DF2 by 0.30 eV (59%). A second check judged r²SCAN+rVV10's mean errors by pass marks that we fixed beforehand. Its measurements are mostly of small molecules, and its desorptions mostly of weakly bound ones, near 200 K. The 55 free-energy barriers to desorption from metals were 22% off, mostly too high, which passes, but is no better than guessing one value for all (rev-vdW-DF2 was 30% off, mostly too low, and misses). Without Au and Ag r²SCAN+rVV10's error is 32%, which would miss. The 31 on bare oxides and graphite were 18% off, which passes (rev-vdW-DF2 was 29% off, and misses). The 20 prefactors of desorption were 1.5 decades off, mostly too high, which only just passes, but is no better than guessing one value for all. The 16 free-energy barriers to a first reaction on metals were 26% off, mostly too low, which misses (rev-vdW-DF2 was 26% off, mostly too low, and misses). The 14 free-energy barriers to a layer's decomposition on metals were 51% off, mostly too high, which misses, and is no better than guessing one value for all (rev-vdW-DF2 was 50% off, and misses). The worst was four times too high, in a perfect layer that left its fragments no free site, and 3 more layers gave no value. The 10 chances that a precursor reacts at a collision were 4.2 decades off, too high in 8, which misses, and is no better than guessing one value for all (rev-vdW-DF2 was 4.0 decades off, too high in 8, and misses). About half of those references are our estimates from the dose that saturates a face, whereas the calculation is for its best site. The 12 chances that H₂ or CH₄ reacts at a collision with a metal were 1.6 decades off, too high in 12, which passes (rev-vdW-DF2 was 1.0 decades off, too high in 10, and passes). The 43 full layers' densities were 27% off, which misses. On metals the outcome was right for 42 of 43 molecules that react on heating, and 18 of 27 that leave whole, which misses. Another 5 of its slowest cases hadn't ended. No rate was checked for a precursor of Mo, Ru or Hf, on a native oxide, or for any precursor on a layer.", "definitions": "Energies are electronic ones, in eV, with no zero-point term. A binding energy, a top and a reaction energy count from the surface and the molecule apart, and are negative where they lie lower. A reaction's top is its highest saddle, or what stands in for one, and its products may lie higher still. Its barrier is that top above the whole molecule's bound state, as it's given. No barrier was searched between that state and the gas or a path's start, so the desorption barrier is taken as the binding's size. A reaction's values are those of the site where its path was followed, and its product may lie lower at another. A table of the fastest reaction's rates takes each method's own fastest at each temperature. But on a layer each reaction's way in from the gas was followed too, and gives the top where it's the harder step. A layer's loss counts from the intact layer, with any co-reactant apart. It's that of one of the better-held molecules, so a weaker one may go sooner, and the last ones later. A method that has no value for it is given r²SCAN+rVV10's in the fates. Those and the uptakes are a freshly dosed layer's, before any co-reactant. A star marks what is bound to the surface, and ·H a molecule or ligand that has taken up a hydrogen.", "rates": {"about": "Rates are by transition-state theory, from each named method's energies on r²SCAN+rVV10's structures, with a value for each temperature. The spread is the range of the methods' logarithms. rev-vdW-DF2 and optB88-vdW are close kin, so their agreement shows little. Gases are ideal, with their translation, rigid rotation, symmetry number and spin. Calculated vibrations are r²SCAN+rVV10's harmonic ones, of the whole molecule and of the surface's light atoms that it engages. A small imaginary one counts as real, and any under 50 cm⁻¹ is raised to that. Estimated vibrations come from a rule of ours, which turns a gas's rigid motions into soft vibrations and is fitted to calculated ones, so their prefactors are only typical ones. On 919 calculated states, most of them outside that fit, it misses the free energy's thermal part by 12% on average (about 13-fold in a rate at 280 °C), and by far more with bulky ligands, so it's shifted to match a like calculated state where there is one. For a bulky precursor that is bonded or reacting on an insulator's layer, that shift instead comes from fits of ours to how tightly its structure is held, made on about 4,000 calculated states. With each face left out in turn, they miss those states' thermal part by 5% on average (about threefold in a rate at 250 °C). They're less sure in the most crowded states, and at a top that is no saddle. On a conductor's layer the same fits are used, and are less sure, since they were made on insulators. They're corrected there by half of their mean miss on the clean face, for that precursor or else for others. Every site is taken to cover 0.2 nm², to match the calculated one, to ignore its neighbours and to trap each molecule that strikes it while it's empty. Desorption follows from that by detailed balance. “At once” marks a constant over kT/h, about 10¹³ s⁻¹, where this theory fails and no spread is given. A reaction's rate is how fast an unreacted site is converted for good, if that were its only reaction. A product can fall back until its by-product leaves, or until a further step uses it up, which is assumed to take a second. Only the time that a site spends unreacted is counted, so a rate can exceed that step's. A layer's group that leaves as a molecule counts as lost only once it's in the gas. An H atom that splits off an arriving molecule on a metal is assumed not to return. The rate includes the wait for a molecule, so it can't exceed the collisions, and methods that all reach that limit may still differ on the barrier. Tunnelling, other conformers and a weakly bound molecule's free gliding are left out, so the spread isn't the whole error. These are single steps on an ideal face, and not rates of growth.", "celsius": [150, 250, 350], "pressures_Pa": {"precursor": 10, "inhibitor": 100, "co-reactant": 100}}, "surfaces": {"Ru(0001)": {"is": "bare Ru(0001)", "work_function_eV": {"r²SCAN+rVV10": 5.15}}, "HfO₂": {"is": "amorphous HfO₂ with 6.7 OH per nm²", "note": "This is one patch of 1.2 nm² of one glass, whose sites differ from each other and from other patches'.", "slab's_band_edges_from_the_vacuum_eV": {"r²SCAN+rVV10": {"highest_filled": -5.69, "lowest_empty": -1.4}, "HSE06-D3(BJ)": {"highest_filled": -6.39, "lowest_empty": -1.07}}}}, "precursor_on_the_clean_surfaces": {"Ru(0001)": {"cell": "1.01 nm², 64 atoms before the gas, 3×3 k-points and 510 eV", "doubts": ["Some of these results are doubtful; see the notes after them."], "whole_molecule": {"held_by": "3 bonds between its Hf and the face's Ru and 3 bonds between its N and the face's Ru", "shortest_distances_Å": {"its Hf to the face's Ru": 2.85, "its N to the face's Ru": 2.22}, "its_most_stretched_bond": "Hf–N, by 5%", "bader_charge_of_the_bound_molecule_e": 0.01, "binding_energy_eV": {"r²SCAN+rVV10": -4.0, "rev-vdW-DF2": -3.24, "optB88-vdW": -3.21, "spread": "0.79 eV (20%)"}, "vibrations": "calculated", "desorption": {"log10_rate_constant_per_second": {"r²SCAN+rVV10": [-23.9, -14.8, -8.6], "rev-vdW-DF2": [-14.8, -7.4, -2.5], "optB88-vdW": [-14.5, -7.2, -2.3], "spread": [9.4, 7.6, 6.3]}}}, "fastest_reaction_by_r²SCAN+rVV10_at_250_C": {"equation": "Hf(NMe₂)₄ → C₈H₂₃HfN₄* + H*, by C–H scission", "doubts": ["Some of these results are doubtful; see the notes after them."], "sort": "scission of one of its C–H bonds", "lengths_at_its_top_Å": {"C–H, parting": 1.52}, "bader_charge_of_the_gas's_atoms_at_its_end_e": -0.48, "reaction_energy_eV": {"r²SCAN+rVV10": -4.51, "rev-vdW-DF2": -3.7, "optB88-vdW": -3.55, "spread": "0.96 eV (21%)"}, "vibrations": "calculated", "notes_on_the_results": {"doubts": ["On its path the molecule comes near its periodic image, so the values include that contact."]}}, "other_reactions": [{"equation": "Hf(NMe₂)₄ → Hf(NMe₂)₃* + NMe₂*", "doubts": ["Some of these results are doubtful; see the notes after them."], "r²SCAN+rVV10": {"reaction_energy_eV": -3.94}, "notes_on_the_results": {"doubts": ["At 250 °C its product mostly falls back.", "On its path the molecule comes near its periodic image, so the values include that contact."]}}], "notes_on_the_results": {"doubts": ["The bound molecule comes within 2.8 Å of its periodic image, so its energy includes that contact."]}}, "HfO₂": {"cell": "1.19 nm², 105 atoms before the gas, 1×1 k-points and 540 eV", "doubts": ["Some of these results are doubtful; see the notes after them."], "whole_molecule": {"held_by": "1 bond between its Hf and the face's O, 1 bond between its N and the face's Hf and 1 hydrogen bond between its N and the face's H", "shortest_distances_Å": {"its Hf to the face's O": 2.13, "its N to the face's Hf": 2.33, "its N to the face's H": 1.88}, "its_most_stretched_bond": "Hf–N, by 11%", "bader_charge_of_the_bound_molecule_e": 0.07, "binding_energy_eV": {"r²SCAN+rVV10": -2.19, "rev-vdW-DF2": -1.83, "optB88-vdW": -2.14, "HSE06-D3(BJ)": -2.18, "ωB97M-V": -2.24, "spread": "0.41 eV (19%)"}, "vibrations": "calculated", "desorption": {"log10_rate_constant_per_second": {"r²SCAN+rVV10": [-2.5, 2.2, 5.5], "rev-vdW-DF2": [1.7, 5.7, 8.3], "optB88-vdW": [-1.9, 2.7, 5.9], "HSE06-D3(BJ)": [-2.4, 2.3, 5.5], "ωB97M-V": [-3.2, 1.7, 5.0], "spread": [4.9, 4.0, 3.3]}}}, "fastest_reaction_by_r²SCAN+rVV10_at_250_C": {"equation": "O–H* + Hf(NMe₂)₄ → O–Hf(NMe₂)₃* + HNMe₂", "doubts": ["Some of these results are doubtful; see the notes after them."], "sort": "exchange of its NMe₂ with the face's O–H", "lengths_at_its_top_Å": {"O–H, parting": 1.1, "H–N, forming": 1.5, "Hf–O, forming": 2.56}, "desorption_barrier_of_the_by_product_eV": {"r²SCAN+rVV10": 1.08, "rev-vdW-DF2": 0.94, "optB88-vdW": 1.08, "HSE06-D3(BJ)": 0.92, "ωB97M-V": 1.17, "spread": "0.25 eV (23%)"}, "vibrations": "calculated and estimated", "notes_on_the_results": {"doubts": ["Another proposed path, which might be lower, came to nothing in DFT."]}}, "other_reactions": [{"equation": "Hf(NMe₂)₄ → HfC₈H₂₄N₄(H)*, with what it took from the face in brackets", "no_result": "DFT followed it, but its top, its product or its rate was unsound, so its values are left out. As calculated it wasn't clearly faster than those that are given, though it might be."}, {"equation": "Hf(NMe₂)₄ → Hf(NMe₂)₃* + NMe₂*", "no_result": "DFT followed it, but its top, its product or its rate was unsound, so its values are left out. As calculated it wasn't clearly faster than those that are given, though it might be."}], "notes_on_the_results": {"doubts": ["The face has rearranged under the bound molecule, in that 1 of its Hf–O bonds parted. The binding includes that, and no barrier to it was searched for."]}}}, "inhibitor_on_the_clean_surfaces": {"Ru(0001)": {"cell": "1.01 nm², 64 atoms before the gas, 3×3 k-points and 540 eV", "whole_molecule": {"held_by": "1 bond between its O and the face's Ru", "shortest_distances_Å": {"its O to the face's Ru": 2.25}, "bader_charge_of_the_bound_molecule_e": 0.02, "binding_energy_eV": {"r²SCAN+rVV10": -1.01, "rev-vdW-DF2": -0.82, "optB88-vdW": -0.85, "spread": "0.19 eV (19%)"}, "vibrations": "calculated", "desorption": {"log10_prefactor_per_second_at_250_C": 16.4, "log10_rate_constant_per_second": {"r²SCAN+rVV10": [5.4, 7.5, 8.9], "rev-vdW-DF2": [7.6, 9.3, 10.5], "optB88-vdW": [7.2, 9.0, 10.2], "spread": [2.2, 1.8, 1.6]}}}, "fastest_reaction_by_r²SCAN+rVV10_at_250_C": {"equation": "EtOH → C₂H₅O* + H*, by C–H scission", "doubts": ["Some of these results are doubtful; see the notes after them."], "sort": "scission of one of its C–H bonds", "lengths_at_its_top_Å": {"C–H, parting": 1.52}, "bader_charge_of_the_gas's_atoms_at_its_end_e": -0.55, "reaction_energy_eV": {"r²SCAN+rVV10": -1.32, "rev-vdW-DF2": -1.01, "optB88-vdW": -0.89, "spread": "0.43 eV (33%)"}, "vibrations": "calculated", "log10_prefactor_per_second_at_250_C": 12.0, "notes_on_the_results": {"doubts": ["By r²SCAN+rVV10 at 250 °C its H could return within a second, so its rate holds only if that H is carried off."]}}, "other_reactions": [{"equation": "EtOH → OEt* + H*, by O–H scission", "r²SCAN+rVV10": {"reaction_energy_eV": -1.74}}]}, "HfO₂": {"cell": "1.19 nm², 105 atoms before the gas, 1×1 k-points and 540 eV", "whole_molecule": {"held_by": "1 bond between its O and the face's Hf and 1 hydrogen bond between its H and the face's O", "shortest_distances_Å": {"its O to the face's Hf": 2.28, "its H to the face's O": 1.73}, "its_most_stretched_bond": "O–H, by 4%", "bader_charge_of_the_bound_molecule_e": 0.01, "binding_energy_eV": {"r²SCAN+rVV10": -1.2, "rev-vdW-DF2": -1.04, "optB88-vdW": -1.2, "HSE06-D3(BJ)": -1.16, "ωB97M-V": -1.21, "spread": "0.17 eV (14%)"}, "vibrations": "calculated", "desorption": {"log10_prefactor_per_second_at_250_C": 17.5, "log10_rate_constant_per_second": {"r²SCAN+rVV10": [4.4, 7.0, 8.6], "rev-vdW-DF2": [6.4, 8.5, 10.0], "optB88-vdW": [4.5, 7.0, 8.7], "HSE06-D3(BJ)": [4.9, 7.3, 9.0], "ωB97M-V": [4.4, 6.9, 8.6], "spread": [2.0, 1.6, 1.4]}}}, "fastest_reaction_by_r²SCAN+rVV10_at_250_C": {"equation": "OH* + EtOH → OEt* + H₂O", "sort": "condensation of its O–H with the face's O–H group", "lengths_at_its_top_Å": {"O–H, parting": 1.18, "H–O, forming": 1.24, "Hf–O, forming": 2.22}, "reaction_energy_with_the_by_product_in_the_gas_eV": {"r²SCAN+rVV10": -0.07, "rev-vdW-DF2": -0.04, "optB88-vdW": -0.09, "HSE06-D3(BJ)": -0.12, "ωB97M-V": -0.05, "spread": "0.08 eV"}, "desorption_barrier_of_the_by_product_eV": {"r²SCAN+rVV10": 0.97, "rev-vdW-DF2": 0.82, "optB88-vdW": 0.91, "HSE06-D3(BJ)": 0.85, "ωB97M-V": 0.98, "spread": "0.16 eV (16%)"}, "vibrations": "calculated", "log10_prefactor_per_second_at_250_C": 13.0}, "other_reactions": [{"equation": "EtOH → OEt* + H*, by O–H scission", "r²SCAN+rVV10": {"reaction_energy_eV": -1.04}, "notes_on_the_results": {"doubts": ["At 250 °C its product mostly falls back."]}}]}}, "inhibitor_layers": {"Ru(0001)": {"form": "a layer of C₂H₅O from EtOH, held by O–Ru bonds (EtOH → C₂H₅O* + ½ H₂)", "molecules_in_the_cell": 9, "molecules_per_nm2": 5.7, "height_Å": 4.6, "bonds_to_the_face": {"O–Ru": {"for_each_molecule": 2.6, "mean_Å": 2.17}}, "share_of_the_face_hidden_from_above": 0.93, "widest_opening_from_above_Å": 1.1, "widest_opening_with_one_missing_Å": 1.6, "energy_of_adding_the_first_eV": {"r²SCAN+rVV10": -1.15, "rev-vdW-DF2": -1.01, "optB88-vdW": -1.08, "spread": "0.14 eV (12%)"}, "loss_by_heat": {"equation": "C₂H₅O* → C₂H₄O + H*", "doubts": ["Some of these results are doubtful; see the notes after them."], "note": "In r²SCAN+rVV10 its top is crossed far faster than this, and the rate is set by the escape of what leaves.", "reaction_energy_with_the_by_product_adsorbed_eV": {"r²SCAN+rVV10": -0.02, "rev-vdW-DF2": -0.02, "optB88-vdW": 0.07, "spread": "0.09 eV"}, "reaction_energy_with_the_by_product_in_the_gas_eV": {"r²SCAN+rVV10": 1.34, "rev-vdW-DF2": 1.13, "optB88-vdW": 1.29, "spread": "0.21 eV (16%)"}, "vibrations": "calculated", "log10_rate_per_molecule_per_second": {"r²SCAN+rVV10": [3.2, 6.1, 8.0], "rev-vdW-DF2": [5.7, 8.0, 9.2], "optB88-vdW": [4.8, 7.2, 8.6], "spread": [2.5, 1.9, 1.2]}, "notes_on_the_results": {"doubts": ["The layer is crowded, in that its weakest molecule gains 0.6 eV less than a lone one in r²SCAN+rVV10. Any one molecule's loss can relieve that, so a fast loss may only thin the layer."]}}, "loss_by_H₂O": {"equation": "C₂H₅O* + H₂O → EtOH + OH*", "doubts": ["Some of these results are doubtful; see the notes after them."], "note": "In r²SCAN+rVV10 its top is crossed far faster than this, and the rate is set by the escape of what leaves.", "reaction_energy_with_the_by_product_adsorbed_eV": {"r²SCAN+rVV10": -0.52, "rev-vdW-DF2": -0.3, "optB88-vdW": -0.34, "spread": "0.22 eV (42%)"}, "reaction_energy_with_the_by_product_in_the_gas_eV": {"r²SCAN+rVV10": 0.42, "rev-vdW-DF2": 0.35, "optB88-vdW": 0.4, "spread": "0.07 eV (17%)"}, "vibrations": "calculated", "log10_rate_per_molecule_per_second": {"r²SCAN+rVV10": [1.8, 2.8, 3.4], "rev-vdW-DF2": [2.7, 3.3, 3.3], "optB88-vdW": [2.1, 3.0, 3.3], "spread": [0.9, 0.5, 0.1]}, "notes_on_the_results": {"doubts": ["This is of H₂O's binding. The face has rearranged under the bound molecule, in that 2 of its Ru–O bonds parted. The binding includes that, and no barrier to it was searched for.", "The layer is crowded, in that its weakest molecule gains 0.6 eV less than a lone one in r²SCAN+rVV10. Any one molecule's loss can relieve that, so a fast loss may only thin the layer."]}}}, "HfO₂": {"form": "a layer of C₂H₅O from EtOH, held by O–Hf bonds, in place of some of the face's OH (EtOH + OH* → C₂H₅O* + H₂O)", "molecules_in_the_cell": 7, "molecules_per_nm2": 5.9, "height_Å": 2.4, "bonds_to_the_face": {"O–Hf": {"for_each_molecule": 1.7, "mean_Å": 2.14}}, "share_of_the_face_hidden_from_above": 0.85, "widest_opening_from_above_Å": 3.0, "widest_opening_with_one_missing_Å": 3.3, "face's_protons_left_in_the_cell": {"O–H": 1}, "energy_of_adding_the_first_eV": {"r²SCAN+rVV10": -0.16, "rev-vdW-DF2": -0.15, "optB88-vdW": -0.19, "HSE06-D3(BJ)": -0.18, "ωB97M-V": -0.16, "spread": "0.04 eV (25%)"}, "loss_by_heat": {"equation": "C₂H₅O* + H* → EtOH", "reaction_energy_with_the_by_product_in_the_gas_eV": {"r²SCAN+rVV10": 1.13, "rev-vdW-DF2": 0.88, "optB88-vdW": 1.02, "HSE06-D3(BJ)": 1.08, "ωB97M-V": 1.12, "spread": "0.25 eV (22%)"}, "vibrations": "calculated", "log10_rate_per_molecule_per_second": {"r²SCAN+rVV10": [5.6, 8.0, 9.4], "rev-vdW-DF2": [8.4, 9.7, 10.4], "optB88-vdW": [6.9, 8.9, 10.0], "HSE06-D3(BJ)": [6.2, 8.4], "ωB97M-V": [5.7, 7.9]}, "notes_on_the_results": {"doubts": ["The step C₂H₅O* + H* → EtOH uses up a cell's 1 remaining acidic H, so by itself it can take at most 1 of its 7 molecules, and only thins the layer."]}}, "loss_by_H₂O": {"equation": "C₂H₅O* + H₂O → EtOH + OH*", "reaction_energy_with_the_by_product_in_the_gas_eV": {"r²SCAN+rVV10": 0.16, "rev-vdW-DF2": 0.16, "optB88-vdW": 0.26, "HSE06-D3(BJ)": 0.21, "ωB97M-V": 0.21, "spread": "0.10 eV (62%)"}, "vibrations": "calculated", "log10_rate_per_molecule_per_second": {"r²SCAN+rVV10": [3.8, 5.2, 5.0], "rev-vdW-DF2": [4.8, 4.5, 4.1], "optB88-vdW": [3.3, 4.5, 4.5], "HSE06-D3(BJ)": [4.3, 4.2, 3.9], "ωB97M-V": [3.2, 4.5]}}}}, "precursor_on_a_full_layer": {"Ru(0001)": {"note": "These take the layer as given, though r²SCAN+rVV10 doesn't show it to stay at 150 or 250 or 350 °C.", "whole_molecule": {"held_by": "no bond or hydrogen bond, going by distances", "shortest_distances_Å": {"its Hf to an inhibitor's H": 3.23}, "height_of_its_Hf_above_the_undisturbed_layer's_highest_heavy_atom_Å": 3.3, "bader_charge_of_the_bound_molecule_e": 0.01, "binding_energy_eV": {"r²SCAN+rVV10": -0.68, "rev-vdW-DF2": -0.54, "optB88-vdW": -0.82, "spread": "0.28 eV (41%)"}, "vibrations": "estimated", "desorption": {"log10_rate_constant_per_second": {"r²SCAN+rVV10": [12.4, "at once", "at once"], "rev-vdW-DF2": ["at once", "at once", "at once"], "optB88-vdW": [10.6, 12.3, "at once"]}}}, "fastest_reaction_by_r²SCAN+rVV10_at_250_C": {"equation": "Hf(NMe₂)₄ → C₈H₂₃HfN₄* + H*, by C–H scission", "doubts": ["Some of these results are doubtful; see the notes after them."], "sort": "scission of one of its C–H bonds", "lengths_at_its_top_Å": {"C–H, parting": 1.66}, "reaction_energy_eV": {"r²SCAN+rVV10": 0.23, "rev-vdW-DF2": 0.77, "optB88-vdW": 0.56, "spread": "0.54 eV (235%)"}, "vibrations": "estimated", "log10_prefactor_per_second_at_250_C": 10.0, "notes_on_the_results": {"doubts": ["By r²SCAN+rVV10 at 250 °C its H could return within a second, so its rate holds only if that H is carried off.", "The search moved inhibitors by up to 1.8 Å across the face, and the energies include that. No barrier to those moves was calculated, so the layer may block more than this shows."]}}}}, "precursor_on_a_layer_with_one_molecule_missing": {"Ru(0001)": {"note": "These take the layer as given, though r²SCAN+rVV10 doesn't show it to stay at 150 or 250 or 350 °C.", "doubts": ["Some of these results are doubtful; see the notes after them."], "whole_molecule": {"held_by": "no bond or hydrogen bond, going by distances", "shortest_distances_Å": {"its H to the face's Ru": 2.58}, "height_of_its_Hf_above_the_undisturbed_layer's_highest_heavy_atom_Å": 2.0, "bader_charge_of_the_bound_molecule_e": 0.0, "binding_energy_eV": {"r²SCAN+rVV10": -0.57, "rev-vdW-DF2": -0.27, "optB88-vdW": -0.66, "spread": "0.39 eV (68%)"}, "vibrations": "estimated", "desorption": {"log10_rate_constant_per_second": {"r²SCAN+rVV10": ["at once", "at once", "at once"], "rev-vdW-DF2": ["at once", "at once", "at once"], "optB88-vdW": [12.6, "at once", "at once"]}}}, "fastest_reaction_by_r²SCAN+rVV10_at_250_C": {"equation": "Hf(NMe₂)₄ → C₈H₂₃HfN₄* + H*, by C–H scission", "doubts": ["Some of these results are doubtful; see the notes after them."], "sort": "scission of one of its C–H bonds", "lengths_at_its_top_Å": {"C–H, parting": 1.68}, "vibrations": "estimated", "log10_prefactor_per_second_at_250_C": 11.2, "notes_on_the_results": {"doubts": ["By r²SCAN+rVV10 at 250 °C its H could return within a second, so its rate holds only if that H is carried off.", "Its saddle wasn't followed down to the reactants and the products.", "The search moved inhibitors by up to 1.8 Å across the face, and the energies include that. No barrier to those moves was calculated, so the layer may block more than this shows."]}}, "other_reactions": [{"equation": "Hf(NMe₂)₄ → Hf(NMe₂)₃* + NMe₂*", "doubts": ["Some of these results are doubtful; see the notes after them."], "notes_on_the_results": {"doubts": ["Its saddle wasn't followed down to the reactants and the products.", "Its product is a neutral HfC₈H₂₃N₃O with no bond to the face or the layer, which could desorb. That wasn't calculated, so its rate isn't that of anything's staying, and leaves out any escape before that product falls back.", "The search moved inhibitors by up to 2.9 Å across the face, and the energies include that. No barrier to those moves was calculated, so the layer may block more than this shows."]}}], "notes_on_the_results": {"doubts": ["The search moved inhibitors by up to 1.6 Å across the face, and the energies include that. No barrier to those moves was calculated, so the layer may block more than this shows."]}}}, "comparison": {"about": "These are calculated steps on ideal slabs, and no forecast of whether or where a film grows, even where the methods agree. A rule that we built on such steps called 22 of 50 published cases of selective deposition rightly (44%), where always saying “no selectivity” gets 25. What follows comes from the same states as the rates above. The precursor's uptake is how often an empty site gains it for at least a second. Where the bound molecule stays that long, every collision is assumed to count, less any that a calculated saddle before that state turns back. Otherwise it's the collisions times the chance of its likeliest reaction that leaves its central atom there. It has a range where a product can fall back or carry that atom off, or where the whole molecule, if it ignored its neighbours, would fill most sites but leaves within a second, as the further step that uses that state up takes a second or no time. Where r²SCAN+rVV10 has a by-product leave within that second, its calculated exit is the further step, and gives no range. By our own criterion the inhibitor stays where a lone molecule takes the layer's form within 100 s at 100 Pa, and then can't return to the gas within a second. A form that loses an H to a metal, or an acidic one to a bare metallic nitride's N or a metal's adsorbed O (whose hop to the metal is assumed), stays instead unless it's over 0.2 eV uphill in free energy, with that H adsorbed or gone as H₂ at 0.1 Pa, and always where we lack the H's energy. The layer is then taken to be complete, unless heat removes one of its molecules, or takes one over the top of a scission on a metal (other than a β hydrogen's), within a second, which may only thin it, and the precursor then has no rate. Nor has it where a form that wouldn't last crosses such a top, or loses one of two fragments other than H, sooner than it returns to the gas. Otherwise, where no form stays the surface is taken to be clean, though a few molecules may still break there, and where only another form does, whose layer wasn't calculated, the precursor has no rate. A layer is full by our own cut-off on what a further molecule gains, and a missing molecule's site is as it was before the inhibitor came. Further bonds, cross-links and reactions of a molecule's leftover ligands are left out, and only a few sorts of loss were searched. A form that has given off a by-product is assumed not to return, though on a hydroxylated oxide it might, by taking a neighbouring OH's proton.", "the_inhibitor's_fate": {"Ru(0001)": {"r²SCAN+rVV10": ["thins or decomposes", "thins or decomposes", "thins or decomposes"], "rev-vdW-DF2": ["thins or decomposes", "thins or decomposes", "thins or decomposes"], "optB88-vdW": ["thins or decomposes", "thins or decomposes", "thins or decomposes"]}, "HfO₂": {"r²SCAN+rVV10": ["is thinned by heat", "is thinned by heat", "is thinned by heat"], "rev-vdW-DF2": ["is thinned by heat", "is thinned by heat", "is thinned by heat"], "optB88-vdW": ["is thinned by heat", "is thinned by heat", "is thinned by heat"], "HSE06-D3(BJ)": ["is thinned by heat", "is thinned by heat", "is thinned by heat"], "ωB97M-V": ["is thinned by heat", "is thinned by heat", "is thinned by heat"]}}, "log10_of_the_precursor's_uptake_on_Ru(0001)_over_that_on_HfO₂": {"without the inhibitor": {"r²SCAN+rVV10": [0.0, 0.0, 0.0], "rev-vdW-DF2": [0.0, 0.0, 0.2], "optB88-vdW": [0.0, 0.0, 0.0], "spread": [0.0, 0.0, 0.2]}}, "at_250_C": {"the inhibitor": "By r²SCAN+rVV10, on Ru(0001) the inhibitor thins or decomposes, and on HfO₂ it is thinned by heat. On Ru(0001) the layer's form lasts only if the H that it loses is carried off. On Ru(0001) heat removes a better-held molecule of the layer in about 10^-6 s (C₂H₅O* → C₂H₄O + H*, +1.3 eV). What that leaves can differ from the calculated gap. On Ru(0001) H₂O removes a better-held molecule of the layer in about 10^-3 s (C₂H₅O* + H₂O → EtOH + OH*, +0.4 eV), which may only thin it, as it's crowded. What that leaves can differ from the calculated gap. On HfO₂ heat removes a better-held molecule of the layer in about 10^-8 s (C₂H₅O* + H* → EtOH, +1.1 eV), but that uses up the acidic H, and so only thins it. What that leaves can differ from the calculated gap. On HfO₂ H₂O removes a better-held molecule of the layer in about 10^-5 s (C₂H₅O* + H₂O → EtOH + OH*, +0.2 eV). What that leaves can differ from the calculated gap.", "without the inhibitor": "By r²SCAN+rVV10, on Ru(0001) the precursor binds by 4.0 eV and stays, and is assumed to be taken up at every collision, which is an upper limit, as any barrier on its way in is left out. On HfO₂ the precursor is taken up by reacting (O–H* + Hf(NMe₂)₄ → O–Hf(NMe₂)₃* + HNMe₂), at about 10^4 s⁻¹. Its calculated uptake is within tenfold on the two by all 3 methods. It's over 1 s⁻¹ on both by all 3 methods."}}, "run_times": {"about": "Measured hours of all the calculations that this pair draws on, most of which other records share. A card is a GPU.", "programs": ["dft", "dft", "PET-MAD-S 1.6.0", "dft-python", "simple-dftd3 1.7"], "r²SCAN+rVV10": {"core_hours": 2084.05}, "rev-vdW-DF2": {"core_hours": 295.65}, "optB88-vdW": {"core_hours": 282.85}, "HSE06-D3(BJ)": {"core_hours": 29.49, "card_hours": 0.28}, "ωB97M-V": {"core_hours": 102.78, "card_hours": 0.59}, "searches, and other runs": {"core_hours": 983.14, "card_hours": 0.43}}}